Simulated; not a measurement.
{"formula": "CaAgF5", "space_group": "P2_1/c", "property": "magnetic ground state among collinear orders", "method": {"name": "r²SCAN", "program": "dft", "known_error": "On insulators without a U in our tests, it told rightly whether a magnet has a net moment or is an antiferromagnet in 124 of 135, missed measured ordered moments by 0.4 μB on average, and gave an order to 9 of 22 that really have none. Its competing phases and elements may have used any of our builds. Put on one zero, their energies agreed within 0.13 meV per atom in nine of ten, but about one magnetic run in fifty ended in another state."}, "notes": ["The moments are spins alone, and a site's is that within a sphere whose radius is about 0.4 of its atom's shortest bond.", "A label such as F1 counts that element's sites, in the structure's order."], "caution": "Some of these results are doubtful; see the notes after them.", "structure": {"cell": {"a": 4.628, "b": 10.921, "c": 7.879, "beta": 105.5}, "sites": [["Ag", "4e", 0.1515, 0.2346, 0.4105], ["Ca", "4e", 0.4991, 0.0134, 0.7462], ["F", "4e", 0.011, 0.5672, 0.206], ["F", "4e", 0.1615, 0.1923, 0.6678], ["F", "4e", 0.2472, 0.6796, 0.6425], ["F", "4e", 0.3325, 0.096, 1.0003], ["F", "4e", 0.5297, 0.1211, 0.4816]], "relaxed_in": "r²SCAN", "starting_structure": "a calculated one from the Materials Project"}, "values": {"magnetic_order": "antiferromagnetic", "kind_of_order_is_decided_in_this_method": false, "net_moment_μB_per_formula_unit": 0.0, "site_moments_μB": {"Ag": [0.85, -0.85], "F1": [0.17, -0.17], "F3": [0.19, -0.19], "F4": [0.16, -0.16], "F5": [0.13, -0.13]}, "list_of_orders": [{"order": "the ground state's order (spins opposed in all of the Ag–Ag pairs at 3.95 Å, none at 4.63 Å and all at 5.59 Å)", "energy_meV_per_magnetic_atom": -125}, {"order": "spins opposed in all of the Ag–Ag pairs at 3.95 Å, all at 4.63 Å and none at 5.59 Å", "energy_meV_per_magnetic_atom": -123}, {"order": "spins opposed in all of the Ag–Ag pairs at 3.95 Å, none at 4.63 Å and none at 5.59 Å", "energy_meV_per_magnetic_atom": -121}, {"order": "spins opposed in all of the Ag–Ag pairs at 3.95 Å, all at 4.63 Å and all at 5.59 Å", "energy_meV_per_magnetic_atom": -120}, {"order": "parallel spins (0.6 μB on Ag)", "energy_meV_per_magnetic_atom": 0}]}, "ground_state": {"method": "r²SCAN", "program": "dft", "energy_above_hull_meV_per_atom": 80}, "notes_on_the_results": {"notes": ["A second start reached a lower form with another magnetic state, so the kind of order isn't decided.", "By their coarse meshes of k-points, the list's energies can be several meV off.", "The crystal's relaxation moved far from the starting structure.", "Started from a learned potential's guess instead, DFT relaxes the crystal into another form, with space group Cmcm and 15.40 Å³ per atom, which is 20 meV per atom lower. That form has no moments.", "Another structure of this formula, one from the Materials Project in space group P-1, lies 16 meV per atom below the crystal.", "Spins are opposed in all of the Ag–Ag pairs at 3.95 Å and in none at 4.63 Å. The spins form alternating (1 0 −1) layers, 2.2 Å apart. The pairs that F bridges at over 140° are Ag–F–Ag at 3.95 Å (145°), all opposed.", "This is the lowest state found from 27 collinear starts. The list's distances and energies, per Ag, are from rougher runs with fewer k-points, on one structure close to the final one. With the two compared states relaxed and with the full k-points, this state lies 112 meV per Ag below parallel spins. The list leaves out further states, from −3.4 up. In the list, the state at 0 is a metal.", "Without a U, the gap in r²SCAN of a compound with moments on an open d shell can be several times too narrow."]}}